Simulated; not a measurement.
{"material": "amorphous SiO₂/largely crystalline HfO₂ with an oxide layer of 50% Ba and 50% Nb", "family": "dipole layers between amorphous silica and largely crystalline hafnia", "design": {"dopant": "Ba", "codopant": "Nb", "share": 50}, "added_cations_1e14_per_cm2": {"Ba": 3.63, "Nb": 3.63}, "method": "Learned potentials made this structure. NEP89 quenched the two films, and PET-MAD relaxed them, and then, with every mass set to 25 u, melted the middle of the stack at 5000 K, held it at 3200 K for 4.5 ps, cooled it to 1400 K in 9 ps and then to 100 K, and relaxed it. r²SCAN at 500 eV (PAW, Γ point, dipole correction) then relaxed it for up to 12 steps, towards 0.12 eV/Å. Atoms tagged 0 stayed where the potentials put them, and those tagged 2 moved as one body. The undoped stacks' and crystalline oxides' values were calculated beforehand in the DFT code, with the same PAW files. A threshold shift is the vacuum step of a blank, which is the same stack with a layer of HfO₂, less this stack's.", "check_against_measurements": "This method missed its check: for six elements, differences between mean shifts were 0.32 V off, where 0.25 was allowed and predicting no change gives 0.44. That supports a large change's direction, and not its size. The other quantities are unchecked. No measured shift was compared for Ba. No measured shift was compared for Nb.", "limits": "There is no silicon channel, gate metal or fixed charge, and the layer was put at the interface by hand. The potentials have no explicit long-range electrostatics. PET-MAD's energies favour large dipoles more than r²SCAN's do, so it probably exaggerates differences between layers. The slab's free faces can set its gap. The melt's height is fixed by an assumed volume for each oxide, which the added thickness mostly repeats.", "note": "This is one small glass. Its step scatters from glass to glass by 0.6 to 1.2 V, depending on the layer, so only the mean of many is a prediction. A state's shares are as the DFT code divides it among the atoms, and another division would give other shares.", "zero_of_the_shifts": "The blank only adds HfO₂ to HfO₂, which should shift nothing, yet its vacuum step lies 0.26 ± 0.05 V from that of the stack with no layer, for an unknown cause. So the zero of these shifts is unsure by about that much, and those from the blank were mostly more negative than the measured ones.", "threshold_shift_of_all_cells_V": {"mean": -0.804, "standard_error": 0.074, "cells": 128, "mean_from_the_stack_with_no_layer": -0.539}, "r2SCAN": {"vacuum_step_hafnia_less_silica_eV": 0.348, "slab_gap_eV": 3.143, "highest_filled_state_shares": {"Si": 0.0, "O": 0.94, "Hf": 0.06, "Ba": 0.0, "Nb": 0.0}, "lowest_empty_state_shares": {"Si": 0.0, "O": 0.35, "Hf": 0.1, "Ba": 0.01, "Nb": 0.53}, "threshold_shift_V": -2.369, "largest_force_left_eV_per_angstrom": 0.063, "dopants": {"Ba": {"effective_coordination_number": 5.73, "oxygen_bond_angstrom": 2.735, "share_of_its_oxygens_on_Si": 0.41, "share_of_its_oxygens_on_Hf": 0.59}, "Nb": {"effective_coordination_number": 4.62, "oxygen_bond_angstrom": 1.909, "share_of_its_oxygens_on_Si": 0.05, "share_of_its_oxygens_on_Hf": 0.84}}, "Si_O_Si_bridges": 44, "oxygens_on_one_Si": 7, "O_O_bonds": 0}, "structure_from_the_learned_potentials": {"cell_angstrom": [10.5, 10.5, 30.0], "elements": "Si O O Si O O Si O O O O O O O O O O O Si Si O Si O O O O Si Si O O Si O O Si Si O Si O Si Si O O O O Si Si O O O O O O O Si Si O O O Si Si Si O O Si O O O Si O O O Si O Hf Hf O Hf O O O Hf O O Hf O O O O O O Hf Hf Hf O O O O Hf O Hf Hf O O Hf Hf O O Hf O Hf Hf O Hf O Hf O Hf O O O O O Hf O O Hf O O O Hf O O O O O O O O O O O Hf O Hf O O O O Ba O Nb O Ba Nb O O Nb O O O Ba Ba Nb O O O", "tags": "1101100101110010011011110110010001000101000001111001001000110110100010101112221221122122211212112222111212211222211211112211221211212112212211121111111111111111111111", "positions_angstrom": [[2.928, 9.182, 11.042], [3.733, 6.598, 9.941], [6.627, 9.704, 5.544], [9.902, 0.962, 11.356], [6.616, 3.885, 12.806], [6.718, 4.893, 7.738], [4.509, 2.993, 8.451], [5.877, 2.932, 9.31], [7.6, 8.615, 7.836], [0.508, 1.165, 12.569], [5.619, 6.037, 11.704], [7.282, 10.035, 10.187], [5.556, 5.339, 5.4], [1.045, 4.351, 6.061], [4.002, 9.65, 9.917], [8.348, 3.036, 8.401], [1.243, 9.675, 5.675], [7.481, 4.716, 10.32], [10.018, 5.132, 12.17], [0.204, 8.68, 6.451], [3.975, 8.12, 11.784], [7.218, 10.156, 11.837], [2.63, 0.027, 11.87], [9.149, 8.134, 9.905], [4.457, 6.346, 7.52], [8.624, 0.486, 12.208], [4.996, 7.235, 10.792], [7.862, 9.688, 6.621], [9.864, 2.401, 6.364], [0.188, 4.683, 10.696], [4.021, 10.445, 8.56], [7.293, 3.114, 5.953], [2.915, 6.08, 5.427], [0.552, 3.191, 10.013], [3.371, 5.82, 8.583], [4.822, 3.277, 6.871], [7.117, 3.914, 8.981], [10.383, 10.39, 10.263], [1.555, 5.878, 6.317], [6.947, 5.047, 11.833], [3.652, 4.265, 9.0], [3.831, 10.454, 5.44], [1.917, 5.953, 7.898], [3.85, 1.557, 8.65], [6.113, 4.17, 6.399], [2.08, 1.552, 12.144], [6.27, 7.708, 9.907], [9.286, 7.918, 14.079], [6.03, 0.322, 12.588], [1.891, 1.73, 6.293], [5.171, 9.845, 7.579], [1.84, 2.537, 10.808], [8.015, 0.734, 7.109], [0.844, 2.901, 6.798], [7.949, 7.417, 13.307], [9.223, 9.119, 5.943], [2.683, 10.059, 7.725], [0.941, 3.118, 8.411], [0.102, 8.912, 9.662], [7.589, 8.602, 9.463], [2.395, 0.167, 6.238], [9.631, 3.728, 12.912], [7.525, 8.596, 12.286], [8.362, 2.306, 6.93], [1.538, 8.496, 10.432], [4.749, 7.971, 5.521], [0.517, 7.113, 6.06], [4.431, 6.442, 5.906], [8.415, 5.983, 12.258], [0.293, 8.938, 8.058], [9.774, 2.304, 10.477], [5.069, 9.499, 5.98], [0.959, 8.554, 15.817], [6.481, 9.094, 20.365], [9.183, 0.29, 19.179], [3.752, 9.073, 22.78], [4.869, 7.325, 23.069], [6.234, 0.322, 24.541], [0.18, 9.029, 18.95], [3.75, 5.578, 22.78], [4.867, 0.324, 23.066], [10.343, 0.448, 20.822], [7.691, 0.304, 20.58], [7.533, 9.067, 24.17], [3.752, 2.076, 22.778], [7.676, 7.334, 20.606], [9.002, 5.571, 22.781], [6.278, 2.068, 22.583], [8.677, 0.318, 24.592], [8.174, 2.196, 15.05], [9.203, 7.292, 19.198], [2.284, 9.072, 24.174], [1.336, 5.517, 20.453], [3.428, 3.826, 24.593], [9.305, 7.349, 17.083], [2.486, 3.796, 20.778], [8.677, 3.816, 24.59], [4.866, 3.827, 23.066], [8.682, 7.32, 24.598], [7.529, 2.067, 24.167], [1.6, 2.16, 17.268], [2.751, 5.351, 18.808], [2.449, 0.436, 16.692], [2.281, 2.074, 24.169], [10.261, 6.822, 15.511], [0.985, 3.824, 24.542], [9.003, 9.067, 22.78], [1.475, 8.998, 20.546], [2.62, 8.759, 18.576], [10.121, 7.319, 23.072], [10.117, 3.819, 23.067], [1.032, 9.063, 22.589], [7.532, 5.568, 24.17], [5.227, 5.441, 18.949], [3.998, 7.208, 19.137], [3.433, 7.326, 24.6], [1.432, 1.988, 20.538], [2.499, 7.241, 20.616], [10.383, 3.832, 20.975], [5.48, 8.493, 18.735], [6.28, 9.066, 22.585], [6.24, 7.32, 24.543], [6.574, 5.593, 20.476], [5.265, 0.32, 20.914], [6.235, 3.822, 24.541], [2.281, 5.575, 24.172], [2.349, 0.227, 20.674], [1.028, 2.068, 22.585], [7.626, 3.802, 20.729], [9.143, 3.865, 19.376], [6.279, 5.57, 22.584], [6.822, 6.888, 14.234], [1.03, 5.568, 22.587], [10.427, 7.321, 20.908], [10.481, 0.395, 17.318], [3.427, 0.326, 24.591], [9.001, 2.067, 22.777], [7.979, 5.54, 18.864], [0.99, 7.319, 24.548], [0.986, 0.324, 24.542], [5.377, 2.587, 18.818], [6.505, 1.969, 20.417], [5.136, 7.257, 20.936], [10.117, 0.318, 23.067], [5.06, 3.821, 20.96], [0.3, 2.511, 18.807], [1.383, 5.709, 15.847], [2.966, 2.388, 13.139], [9.674, 10.469, 14.79], [0.434, 2.727, 15.612], [3.104, 5.349, 16.4], [2.791, 2.153, 18.971], [6.614, 6.837, 16.716], [3.964, 3.719, 19.34], [10.476, 5.535, 18.99], [3.116, 3.507, 16.942], [9.423, 3.46, 14.802], [0.526, 5.966, 13.047], [8.117, 9.103, 18.836], [3.972, 6.879, 17.017], [3.007, 5.016, 12.602], [5.437, 2.151, 14.182], [1.409, 9.508, 17.338], [8.204, 2.082, 18.877], [4.042, 5.068, 14.879], [9.03, 5.12, 15.493]]}, "structure_after_r2SCAN": {"cell_angstrom": [10.5, 10.5, 30.0], "elements": "Si O O Si O O Si O O O O O O O O O O O Si Si O Si O O O O Si Si O O Si O O Si Si O Si O Si Si O O O O Si Si O O O O O O O Si Si O O O Si Si Si O O Si O O O Si O O O Si O Hf Hf O Hf O O O Hf O O Hf O O O O O O Hf Hf Hf O O O O Hf O Hf Hf O O Hf Hf O O Hf O Hf Hf O Hf O Hf O Hf O O O O O Hf O O Hf O O O Hf O O O O O O O O O O O Hf O Hf O O O O Ba O Nb O Ba Nb O O Nb O O O Ba Ba Nb O O O", "tags": "1101100101110010011011110110010001000101000001111001001000110110100010101112221221122122211212112222111212211222211211112211221211212112212211121111111111111111111111", "positions_angstrom": [[2.949, 9.128, 11.031], [3.746, 6.596, 9.928], [6.627, 9.704, 5.544], [9.898, 0.935, 11.346], [6.71, 3.761, 12.715], [6.718, 4.893, 7.738], [4.509, 2.993, 8.451], [5.876, 2.935, 9.306], [7.6, 8.615, 7.836], [0.51, 1.128, 12.555], [5.625, 5.946, 11.664], [7.324, 9.977, 10.195], [5.556, 5.339, 5.4], [1.045, 4.351, 6.061], [4.001, 9.634, 9.903], [8.348, 3.036, 8.401], [1.243, 9.675, 5.675], [7.509, 4.73, 10.287], [10.066, 5.061, 12.097], [0.204, 8.68, 6.451], [4.009, 8.086, 11.775], [7.264, 10.09, 11.849], [2.606, -0.044, 11.861], [9.171, 8.06, 9.874], [4.457, 6.346, 7.52], [8.612, 0.505, 12.193], [5.017, 7.179, 10.799], [7.862, 9.688, 6.621], [9.864, 2.401, 6.364], [0.232, 4.658, 10.62], [4.021, 10.445, 8.56], [7.293, 3.114, 5.953], [2.915, 6.08, 5.427], [0.576, 3.15, 10.005], [3.371, 5.82, 8.583], [4.822, 3.277, 6.871], [7.117, 3.914, 8.981], [10.38, 10.325, 10.288], [1.555, 5.878, 6.317], [6.982, 4.991, 11.823], [3.652, 4.265, 9.0], [3.831, 10.454, 5.44], [1.917, 5.953, 7.898], [3.85, 1.557, 8.65], [6.113, 4.17, 6.399], [2.088, 1.492, 12.127], [6.297, 7.664, 9.922], [9.352, 7.687, 14.132], [6.017, 0.161, 12.575], [1.891, 1.73, 6.293], [5.171, 9.845, 7.579], [1.853, 2.467, 10.784], [8.015, 0.734, 7.109], [0.844, 2.901, 6.798], [8.056, 7.302, 13.256], [9.223, 9.119, 5.943], [2.683, 10.059, 7.725], [0.941, 3.118, 8.411], [0.114, 8.863, 9.666], [7.613, 8.555, 9.465], [2.395, 0.167, 6.238], [9.795, 3.628, 12.799], [7.726, 8.565, 12.304], [8.362, 2.306, 6.93], [1.556, 8.439, 10.408], [4.749, 7.971, 5.521], [0.517, 7.113, 6.06], [4.431, 6.442, 5.906], [8.501, 5.902, 12.188], [0.293, 8.938, 8.058], [9.795, 2.252, 10.426], [5.069, 9.499, 5.98], [1.416, 8.172, 15.409], [7.066, 8.594, 20.124], [9.751, -0.193, 18.994], [4.369, 8.551, 22.524], [5.487, 6.803, 22.813], [6.852, -0.2, 24.285], [0.716, 8.579, 18.711], [4.368, 5.057, 22.524], [5.484, -0.198, 22.81], [10.965, -0.1, 20.611], [8.295, -0.189, 20.392], [8.15, 8.546, 23.913], [4.369, 1.554, 22.522], [8.266, 6.819, 20.373], [9.62, 5.049, 22.524], [6.896, 1.546, 22.326], [9.294, -0.204, 24.335], [8.311, 2.0, 14.916], [9.776, 6.78, 18.967], [2.902, 8.55, 23.917], [1.905, 5.006, 20.2], [4.045, 3.304, 24.336], [9.949, 6.91, 16.892], [3.107, 3.308, 20.558], [9.294, 3.294, 24.334], [5.484, 3.305, 22.81], [9.299, 6.798, 24.341], [8.147, 1.545, 23.911], [1.994, 1.647, 16.995], [3.283, 4.754, 18.431], [2.893, -0.059, 16.461], [2.899, 1.552, 23.912], [10.708, 6.5, 15.178], [1.603, 3.302, 24.286], [9.621, 8.546, 22.524], [2.045, 8.515, 20.274], [3.096, 8.199, 18.222], [10.738, 6.798, 22.816], [10.734, 3.297, 22.811], [1.65, 8.541, 22.333], [8.149, 5.047, 23.913], [5.758, 4.935, 18.719], [4.56, 6.741, 18.851], [4.051, 6.804, 24.343], [2.022, 1.48, 20.279], [3.077, 6.724, 20.308], [10.998, 3.312, 20.708], [6.026, 8.022, 18.481], [6.898, 8.544, 22.329], [6.857, 6.798, 24.287], [7.151, 5.098, 20.236], [5.858, -0.191, 20.637], [6.853, 3.301, 24.285], [2.899, 5.053, 23.916], [2.961, -0.269, 20.296], [1.646, 1.546, 22.328], [8.216, 3.301, 20.499], [9.69, 3.339, 19.154], [6.897, 5.048, 22.328], [6.862, 6.698, 14.041], [1.647, 5.046, 22.331], [11.034, 6.796, 20.635], [10.914, -0.135, 17.028], [4.045, -0.196, 24.335], [9.619, 1.545, 22.521], [8.534, 5.03, 18.616], [1.608, 6.797, 24.292], [1.603, -0.198, 24.286], [5.89, 2.073, 18.554], [7.074, 1.455, 20.164], [5.728, 6.746, 20.666], [10.735, -0.204, 22.811], [5.68, 3.288, 20.711], [0.754, 1.853, 18.622], [1.904, 5.373, 15.325], [2.987, 2.315, 13.115], [9.784, 10.203, 14.765], [0.594, 2.303, 15.507], [3.496, 4.879, 16.188], [3.27, 1.8, 18.619], [7.13, 6.313, 16.51], [4.548, 3.24, 19.129], [11.038, 4.991, 18.738], [3.354, 2.961, 16.368], [9.657, 3.15, 14.665], [0.564, 5.932, 12.966], [8.668, 8.611, 18.629], [4.486, 6.36, 16.78], [3.1, 4.92, 12.706], [5.49, 2.057, 14.21], [1.856, 8.988, 17.03], [8.693, 1.57, 18.642], [4.56, 4.612, 14.741], [9.362, 4.826, 15.342]]}, "run_times": ["melt and quench of 2 cells with the learned potential PET-MAD, 64 runs (166 atoms): 2,887 to 5,037 s each on 4 vCPUs (AMD EPYC, Intel Xeon).", "r²SCAN relaxation, 128 runs (166 atoms): 111 to 1,310 s each on 16 vCPUs (AMD EPYC, Intel Xeon).", "HSE06 single point, 4 runs (166 atoms): 377 to 458 s each on 16 vCPUs (AMD EPYC)."]}